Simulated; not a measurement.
{"formula": "KCa2NpO6", "space_group": "R3", "property": "relaxed structure and formation energy", "method": {"name": "r²SCAN", "program": "dft", "known_error": "On compounds of Pa to Cm in our tests, with or without rVV10, it missed over 50 measured formation enthalpies by 0.07 to 0.08 eV per atom and 147 volumes by 2.2% on average."}, "notes": ["A learned potential took the relaxation's first steps, and DFT finished it. No distortion of lower symmetry was looked for, except any that an order of spins or orbitals brings, so the crystal may be unstable against one.", "The values with spin–orbit coupling rest on a further run, with no atom moved. All the others leave it out. With Pa to Cm we haven't tested the coupling's effect on the formation energy against measurement, and it can differ much between functionals and between programs.", "The hull is built from a list of measured and predicted phases of these elements, in the same method. Most of those were relaxed by a learned potential and then loosely by DFT, which in a few left the potential's cell as it was.", "In our tests the cohesive energies of Th to Cm missed by up to 1 eV per atom.", "A label such as Ca1 counts that element's sites, in the structure's order.", "The formation energy is relative to bcc K, fcc Ca, α-Np and O₂ molecules.", "Our list of phases has no other structure of this formula, so none was compared.", "Neptunium has no stable isotope, so this crystal is radioactive.", "Where empty 5f levels set the gap, that in r²SCAN can be far narrower than a hybrid functional's, and we haven't tested it against measurement.", "With spin–orbit coupling a gap in r²SCAN is usually too narrow, so it needn't be nearer the real one than the gap without."], "structure": {"cell": {"a": 5.909, "c": 15.713}, "sites": [["K", "3a", 0, 0, 0], ["Ca", "3a", 0, 0, 0.2128], ["Ca", "3a", 0, 0, 0.7326], ["Np", "3a", 0, 0, 0.5274], ["O", "9b", 0.0389, 0.3637, 0.1289], ["O", "9b", 0.095, 0.7088, 0.2749]], "relaxed_in": "r²SCAN", "before_relaxation": {"source": "a calculated one from the Alexandria database", "space_group": "R3", "cell": {"a": 5.956, "c": 15.946}, "sites": [["K", "3a", 0, 0, 0], ["Ca", "3a", 0, 0, 0.2132], ["Ca", "3a", 0, 0, 0.7331], ["Np", "3a", 0, 0, 0.5283], ["O", "9b", 0.0389, 0.3652, 0.1299], ["O", "9b", 0.0957, 0.7099, 0.2754]]}}, "values": {"formation_energy_eV_per_atom": -2.877, "energy_above_hull_meV_per_atom": 72, "cohesive_energy_eV_per_atom": 5.52, "band_gap_eV": 1.53, "gap_is_direct": true, "least_direct_gap_eV": 1.53, "density_g_per_cm3": 4.74, "volume_Å3_per_atom": 15.84, "magnetic_order": "none", "formation_energy_with_spin_orbit_eV_per_atom": -2.918, "band_gap_with_spin_orbit_eV": 1.24, "least_direct_gap_with_spin_orbit_eV": 1.24, "dimensions_of_bonding": 3, "is_polar": true, "nearest_neighbours_Å": {"Np–O": 2.0, "Ca–O": 2.28, "K–O": 2.56}, "neighbours": {"K": "6 O (3 at 2.56 and 3 at 2.88 Å) [KO₆ octahedron, uneven bonds, angles 76 to 108°]", "Ca1": "6 O (3 at 2.28 and 3 at 2.43 Å)", "Ca2": "6 O (3 at 2.34 and 3 at 2.49 Å)", "Np": "6 O (3 at 2.00 and 3 at 2.04 Å) [NpO₆ octahedron, angles 84 to 97°]", "O1": "1 Np at 2.04 Å, 2 Ca at 2.34 and 2.43 Å and 1 K at 2.88 Å", "O2": "1 Np at 2.00 Å, 2 Ca at 2.28 and 2.49 Å and 1 K at 2.56 Å"}, "shortest_distances_of_other_pairs_Å": {"Ca–Np": 3.22, "K–Ca": 3.34}, "lowest_mixture_of_other_formulas": [{"formula": "Ca3NpO6", "space_group": "R-3", "share_of_atoms": 0.667, "formation_energy_eV_per_atom": -3.33, "structure_is_by_analogy": true}, {"formula": "K2NpO4", "space_group": "I4/mmm", "share_of_atoms": 0.233, "formation_energy_eV_per_atom": -2.722, "structure_is_from": "the Materials Project"}, {"formula": "KO2", "space_group": "P2_1/c", "share_of_atoms": 0.1, "formation_energy_eV_per_atom": -0.941, "structure_is_from": "the Materials Project"}], "energy_above_that_mixture_meV_per_atom": 72}, "notes_on_the_results": {"notes": ["Through its 6 O, Ca1 shares edges with 3 Np, and corners with 6 Ca (Ca–O–Ca 119 to 141°). Through its 6 O, Ca2 shares a face with 1 Np, and corners with 6 Ca (Ca–O–Ca 119 to 141°) and 3 Np. Through its 6 O, Np shares a face with 1 Ca, edges with 3 Ca, and corners with 3 Ca. That count leaves out K.", "No moments survive from a start with parallel spins.", "The band gap is direct, at the zone-boundary point k = (0, 0, 1.5). The conduction bands are as low at Γ, to within 0.01 eV. Here k is in the reciprocal axes of the conventional cell."]}, "run_times": {"relaxation_and_ground_state": ["The learned potential PET-OMat, first guess at the structure, which DFT may not use (10 atoms): 10 s on 4 vCPUs (AMD EPYC).", "r²SCAN single point, 3 runs (10 atoms): from 5 s (50 k-points) to 17 s (4×4×4 k-mesh, spin-polarised) on 4 vCPUs (AMD EPYC), summing to 38 s.", "r²SCAN single point (10 atoms, 4×4×4 k-mesh, spin-polarised): 22 s on 16 vCPUs (Intel Xeon).", "r²SCAN relaxation (10 atoms, 4×4×4 k-mesh, 6 steps): 22 s on 4 vCPUs (AMD EPYC).", "r²SCAN single point with band energies, 3 runs (10 atoms, 4×4×4 k-mesh): from 8 s (bands at 14 k-points) to 15 s (bands at 81 k-points) on 4 vCPUs (AMD EPYC), summing to 32 s.", "r²SCAN+SOC single point with band energies, 2 runs (10 atoms, 50 k-points): 15 s (bands at 10 k-points) and 66 s (with a search for the band edges over many further k-points) on 16 vCPUs.", "Together these used 34 vCPU-minutes."]}}